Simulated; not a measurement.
{"material": "amorphous LuPrO₃ on monolayer WS₂", "family": "amorphous insulators on monolayer channels", "design": {"channel": "WS2", "host": "Lu", "guest": "Pr", "share": 0.5, "nitrogen": 0}, "what": "one periodic stack of amorphous LuPrO₃ and monolayer WS₂, with two interfaces", "formula": "Lu21Pr21W12H8O67S24", "method": "A stack is periodic, with one perfect trigonal prismatic sheet of 12 formula units between the two faces of a film of the insulator. The film was melted and quenched alone by the learned potential PET-MAD, with every mass set to 25 u, and four hydrogens on each face, which extra anions balance (two H₂O in an oxide). Restraints kept it within 21 Å, the anions apart, and each hydrogen on an anion near its face. That potential, with D3's dispersion, laid the sheet on the film and set the stack's height. Then r²SCAN+rVV10 relaxed its atoms for up to about eight steps at Γ, and r²SCAN at one other k-point lined up the sheet and the film's middle by the potentials at their atoms. The insulator's edges are medians over 6 cells of the glass alone, which PET-MAD quenched and r²SCAN relaxed. They are from PBE0 with 1/ε∞ of exact exchange, in one snapshot of PET-MAD's zero-point and 300 K vibrations. The sheet is cut from the 2H crystal, as r²SCAN+rVV10 relaxes that. Its edges are the free sheet's in HSE06, each moved as spin–orbit coupling moves r²SCAN's. The code is our DFT code, but for the crystal, the spin–orbit shifts and the glass's ε∞, which are VASP's.", "check_against_measurements": {"summary": "This method failed its check, against 20 barriers for holes by photoemission on MoS₂ and WS₂ of one or more layers. A change of insulator was 1.31 eV off (root mean square), where 0.5 was allowed and predicting no change gives 1.28. The values were 1.0 eV off, and the worst, one each of TiO₂ and ZnO, 2.5 eV. Three changes of channel on silica were 0.95 eV off, against 0.57. Six conduction edges by internal photoemission were from 0.4 eV too low to 1.4 eV too high. These figures are from before hydrogen was tethered to the anions in the melt. The channel's gap, which the barrier for electrons subtracts, is unchecked, as are the density, the permittivity and the bonds.", "properties": {}}, "known_limit": "Where our DFT code holds a lanthanide's 4f shell in the core, it uses pslibrary's PAW files with an added f projector. That projector was set by agreement with VASP, so a repeat in VASP isn't wholly independent.", "caveats": ["The barriers rest on the dipoles of the film's faces, which the potential and the assumed amount of hydrogen set, and the standard errors leave that out. The potential feels no long-range field, and nothing keeps a film unpolarised. So a stack's barriers are for the film's middle, between faces whose own can differ by 2 eV. An insulator that is grown on a sheet may meet it quite differently, and its screening of the sheet's gap isn't included.", "A stack has a gap if r²SCAN gives it over 0.3 eV at its one k-point. The others are averaged in, and the mean is unsound if they are the majority.", "The learned potential treated Pr as La. DFT has Pr with its 4f shell in the core, so the edges leave out any 4f levels.", "By our own rule, a cell is partly crystallised if its cations' strongest Bragg peak is over half a perfect crystal's. Glassy ones have 0.15 to 0.4 of it, and some lie between.", "The hybrid's gaps of these glasses can miss those of real films by about 2 eV either way. Silica's is 9.9 eV against a measured 8.9 (Afanas'ev and Stesmans, 2000).", "The quick quench leaves defects in some films, such as molecules of water, or silicon with under four anions."], "this_stack": {"electron_barrier_ev": 3.108, "hole_barrier_ev": 0.102, "r2scan_gap_at_one_k_point_ev": 1.142}, "mean_of_all_stacks": {"electron_barrier_ev": 3.296, "hole_barrier_ev": -0.086, "percent_with_a_gap": 100.0}, "partly_crystallised": false, "strongest_bragg_peak_of_the_cations": 0.293, "closest_pair_across_without_hydrogen": {"atoms": "S–O", "angstrom": 2.7}, "hydrogens_on_no_anion": 0, "oxygens_with_two_or_more_hydrogens": 0, "quench_ps": 15.3, "structure_from_learned_potential": {"lattice_angstrom": [[10.97, 0.0, 0.0], [-5.485, 9.5, 0.0], [0.0, 0.0, 25.215]], "sites_fractional": [["W", 0.1551, 0.6421, 0.0786], ["S", 0.8191, 0.304, 0.0184], ["S", 0.8203, 0.3054, 0.1408], ["W", 0.3205, 0.9728, 0.0784], ["S", 0.9873, 0.6419, 0.019], ["S", 0.9876, 0.6406, 0.1415], ["W", 0.153, 0.139, 0.0778], ["S", 0.823, 0.8078, 0.015], ["S", 0.8187, 0.8059, 0.1398], ["W", 0.3212, 0.4731, 0.0761], ["S", 0.987, 0.1394, 0.0155], ["S", 0.9869, 0.1386, 0.1401], ["W", 0.4872, 0.8065, 0.0776], ["S", 0.1513, 0.4734, 0.0156], ["S", 0.1518, 0.471, 0.137], ["W", 0.4875, 0.3059, 0.0775], ["S", 0.1544, 0.9727, 0.0163], ["S", 0.1545, 0.9745, 0.1406], ["W", 0.656, 0.6404, 0.0764], ["S", 0.3207, 0.3053, 0.0152], ["S", 0.3202, 0.3079, 0.1386], ["W", 0.8208, 0.9729, 0.0778], ["S", 0.4879, 0.6406, 0.0146], ["S", 0.4898, 0.6392, 0.1371], ["W", 0.6523, 0.1381, 0.079], ["S", 0.3201, 0.8066, 0.016], ["S", 0.3219, 0.8062, 0.1404], ["W", 0.82, 0.4727, 0.0796], ["S", 0.4875, 0.1388, 0.0162], ["S", 0.4866, 0.1405, 0.1405], ["W", 0.9872, 0.8086, 0.079], ["S", 0.6555, 0.4719, 0.0157], ["S", 0.6525, 0.4738, 0.1399], ["W", 0.9855, 0.3029, 0.0781], ["S", 0.6535, 0.9736, 0.0161], ["S", 0.6535, 0.9715, 0.1406], ["O", 0.7001, 0.6372, 0.8866], ["O", 0.3655, 0.0005, 0.5629], ["O", 0.6737, 0.9442, 0.7464], ["O", 0.5327, 0.7014, 0.5918], ["Pr", 0.1734, 0.7699, 0.4208], ["Lu", 0.3549, 0.1541, 0.6163], ["Pr", 0.4295, 0.685, 0.4495], ["O", 0.6702, 0.566, 0.6808], ["O", 0.4731, 0.4513, 0.7886], ["O", 0.2717, 0.0078, 0.3811], ["O", 0.6776, 0.4358, 0.5006], ["Pr", 0.6443, 0.7867, 0.677], ["Lu", 0.8393, 0.6607, 0.4773], ["O", 0.0029, 0.0057, 0.7119], ["O", 0.0488, 0.7105, 0.8908], ["O", 0.0582, 0.7459, 0.3383], ["Lu", 0.8595, 0.6174, 0.7322], ["Pr", 0.0958, 0.5032, 0.5298], ["Lu", 0.5475, 0.9455, 0.8157], ["O", 0.8525, 0.7203, 0.5601], ["O", 0.2167, 0.6549, 0.6111], ["O", 0.2566, 0.3509, 0.3087], ["O", 0.1228, 0.553, 0.7393], ["O", 0.0802, 0.5121, 0.2799], ["O", 0.3992, 0.6163, 0.6973], ["Pr", 0.2288, 0.4113, 0.7494], ["O", 0.0532, 0.4622, 0.852], ["O", 0.9732, 0.5584, 0.4678], ["O", 0.8111, 0.824, 0.3172], ["Lu", 0.012, 0.131, 0.6463], ["O", 0.3331, 0.5853, 0.2289], ["O", 0.7159, 0.091, 0.3527], ["Lu", 0.4138, 0.8286, 0.5731], ["O", 0.2705, 0.7327, 0.5007], ["O", 0.427, 0.0139, 0.8665], ["Lu", 0.7198, 0.8217, 0.5442], ["O", 0.315, 0.2745, 0.6824], ["Lu", 0.5135, 0.3674, 0.7161], ["O", 0.6967, 0.18, 0.803], ["O", 0.4654, 0.1834, 0.7579], ["Lu", 0.479, 0.4361, 0.4945], ["O", 0.0312, 0.9839, 0.8341], ["O", 0.4991, 0.901, 0.6524], ["O", 0.4237, 0.188, 0.2891], ["O", 0.3154, 0.4943, 0.5139], ["O", 0.8118, 0.9613, 0.6112], ["O", 0.0192, 0.8603, 0.4513], ["Pr", 0.8735, 0.5487, 0.3094], ["O", 0.8452, 0.2013, 0.6563], ["O", 0.997, 0.2353, 0.7718], ["Pr", 0.087, 0.3642, 0.3581], ["O", 0.892, 0.4131, 0.5836], ["Pr", 0.2007, 0.699, 0.8272], ["O", 0.5565, 0.2412, 0.3987], ["Pr", 0.9209, 0.4791, 0.9168], ["O", 0.8136, 0.3976, 0.7179], ["Lu", 0.6978, 0.0077, 0.44], ["O", 0.4297, 0.717, 0.8309], ["O", 0.3365, 0.2194, 0.4729], ["O", 0.7924, 0.5813, 0.3953], ["Pr", 0.3385, 0.4778, 0.6126], ["Lu", 0.3141, 0.6757, 0.2998], ["Pr", 0.0848, 0.822, 0.6014], ["O", 0.4575, 0.8905, 0.2971], ["O", 0.0298, 0.2566, 0.5521], ["Lu", 0.303, 0.7524, 0.6931], ["Lu", 0.5837, 0.6587, 0.821], ["Pr", 0.6298, 0.1267, 0.7048], ["O", 0.7236, 0.1965, 0.4775], ["O", 0.875, 0.3689, 0.3608], ["Lu", 0.6374, 0.6272, 0.3656], ["Pr", 0.0901, 0.1175, 0.4989], ["Pr", 0.4625, 0.0999, 0.4796], ["O", 0.0908, 0.1685, 0.3998], ["Pr", 0.7939, 0.1558, 0.5653], ["Pr", 0.5773, 0.2902, 0.8434], ["O", 0.1307, 0.3623, 0.663], ["O", 0.5008, 0.6595, 0.3075], ["O", 0.4516, 0.4846, 0.4104], ["O", 0.5657, 0.2584, 0.6491], ["O", 0.6416, 0.6677, 0.4808], ["O", 0.1314, 0.0657, 0.5914], ["Pr", 0.7181, 0.4762, 0.5997], ["Pr", 0.014, 0.9292, 0.3633], ["Lu", 0.9005, 0.3605, 0.7899], ["O", 0.3618, 0.8801, 0.7631], ["Lu", 0.9821, 0.4395, 0.6632], ["O", 0.7025, 0.3189, 0.9119], ["Lu", 0.4734, 0.0548, 0.3468], ["O", 0.2399, 0.6033, 0.3811], ["O", 0.9602, 0.6396, 0.6572], ["Pr", 0.2161, 0.0035, 0.7495], ["O", 0.5806, 0.9083, 0.515], ["Lu", 0.8824, 0.0106, 0.7782], ["Lu", 0.6506, 0.8817, 0.3129], ["Lu", 0.7656, 0.3785, 0.4309], ["O", 0.4633, 0.9368, 0.42], ["O", 0.2465, 0.9368, 0.6679], ["O", 0.4538, 0.3635, 0.5769], ["O", 0.6363, 0.4986, 0.3008], ["O", 0.724, 0.9175, 0.8501], ["O", 0.8181, 0.5104, 0.8162], ["Pr", 0.3441, 0.2566, 0.3759], ["Lu", 0.9133, 0.7448, 0.8433], ["O", 0.8493, 0.0038, 0.4921], ["O", 0.6363, 0.822, 0.3932], ["Pr", 0.4459, 0.4524, 0.2532], ["O", 0.0516, 0.7705, 0.7773], ["O", 0.7762, 0.7493, 0.7757], ["H", 0.0769, 0.4698, 0.2461], ["H", 0.2577, 0.5458, 0.2036], ["H", 0.3668, 0.1249, 0.2614], ["H", 0.7724, 0.1955, 0.3502], ["H", 0.0638, 0.0412, 0.8654], ["H", 0.7452, 0.9318, 0.8872], ["H", 0.4215, 0.0069, 0.9046], ["H", 0.6822, 0.6431, 0.9235]]}, "structure_after_r2scan": {"lattice_angstrom": [[10.97, 0.0, 0.0], [-5.485, 9.5, 0.0], [0.0, 0.0, 25.215]], "sites_fractional": [["W", 0.1709, 0.6344, 0.0701], ["S", 0.8344, 0.3016, 0.0064], ["S", 0.8359, 0.2994, 0.1313], ["W", 0.337, 0.9681, 0.0704], ["S", 0.0054, 0.6376, 0.0101], ["S", 0.0037, 0.6344, 0.1329], ["W", 0.1696, 0.1343, 0.0699], ["S", 0.8375, 0.8015, 0.0077], ["S", 0.8357, 0.8025, 0.1328], ["W", 0.337, 0.4682, 0.0693], ["S", 0.0031, 0.1328, 0.0066], ["S", 0.0022, 0.1352, 0.1313], ["W", 0.5024, 0.8006, 0.07], ["S", 0.1705, 0.4688, 0.0064], ["S", 0.1656, 0.4632, 0.1298], ["W", 0.5034, 0.3003, 0.0697], ["S", 0.1698, 0.9674, 0.0079], ["S", 0.1707, 0.9691, 0.1328], ["W", 0.6707, 0.6353, 0.0702], ["S", 0.3366, 0.3005, 0.0075], ["S", 0.3368, 0.3021, 0.1322], ["W", 0.8363, 0.968, 0.0695], ["S", 0.5042, 0.6352, 0.0073], ["S", 0.5039, 0.6342, 0.1318], ["W", 0.668, 0.1346, 0.0688], ["S", 0.3366, 0.8016, 0.0076], ["S", 0.3367, 0.8006, 0.1327], ["W", 0.8357, 0.4673, 0.0704], ["S", 0.502, 0.1351, 0.0065], ["S", 0.5039, 0.1345, 0.1323], ["W", 0.0031, 0.8028, 0.071], ["S", 0.6686, 0.4676, 0.0081], ["S", 0.6692, 0.4676, 0.1327], ["W", 0.0013, 0.2997, 0.0679], ["S", 0.6685, 0.9667, 0.0071], ["S", 0.6694, 0.9685, 0.1316], ["O", 0.7171, 0.6442, 0.8895], ["O", 0.3672, 0.002, 0.5651], ["O", 0.6691, 0.9449, 0.7472], ["O", 0.5317, 0.7055, 0.5944], ["Pr", 0.1739, 0.7731, 0.4231], ["Lu", 0.3516, 0.1508, 0.6169], ["Pr", 0.4245, 0.6868, 0.4538], ["O", 0.6592, 0.5646, 0.6828], ["O", 0.4595, 0.4312, 0.7923], ["O", 0.2639, 0.01, 0.3814], ["O", 0.6743, 0.4367, 0.5051], ["Pr", 0.6442, 0.7879, 0.6791], ["Lu", 0.8394, 0.6598, 0.4808], ["O", 0.9951, 0.0125, 0.714], ["O", 0.0345, 0.7435, 0.891], ["O", 0.0496, 0.7467, 0.3437], ["Lu", 0.8465, 0.6142, 0.7348], ["Pr", 0.0949, 0.5061, 0.5337], ["Lu", 0.5395, 0.9272, 0.8159], ["O", 0.8491, 0.7195, 0.5633], ["O", 0.2083, 0.6551, 0.6136], ["O", 0.2563, 0.3643, 0.3113], ["O", 0.1165, 0.5552, 0.7473], ["O", 0.0772, 0.5113, 0.2838], ["O", 0.399, 0.6199, 0.7001], ["Pr", 0.2318, 0.4174, 0.7506], ["O", 0.0202, 0.4763, 0.8626], ["O", 0.9711, 0.5552, 0.4698], ["O", 0.8095, 0.8342, 0.3218], ["Lu", 0.014, 0.1347, 0.6461], ["O", 0.3351, 0.5875, 0.2237], ["O", 0.7044, 0.0896, 0.3553], ["Lu", 0.4118, 0.8285, 0.5759], ["O", 0.2644, 0.7364, 0.505], ["O", 0.4264, 0.9997, 0.8689], ["Lu", 0.7181, 0.8224, 0.5462], ["O", 0.3028, 0.2658, 0.6848], ["Lu", 0.5055, 0.3601, 0.716], ["O", 0.6968, 0.1709, 0.8053], ["O", 0.4538, 0.1706, 0.7562], ["Lu", 0.4758, 0.438, 0.4981], ["O", 0.0551, 0.0267, 0.8281], ["O", 0.4956, 0.9036, 0.6558], ["O", 0.4155, 0.1985, 0.2912], ["O", 0.3145, 0.4992, 0.5191], ["O", 0.8098, 0.9652, 0.6127], ["O", 0.0203, 0.8636, 0.4576], ["Pr", 0.8691, 0.5429, 0.3175], ["O", 0.8459, 0.2026, 0.6604], ["O", 0.0055, 0.2526, 0.7798], ["Pr", 0.0896, 0.3718, 0.3658], ["O", 0.8869, 0.4112, 0.5866], ["Pr", 0.1833, 0.7041, 0.832], ["O", 0.5512, 0.2411, 0.4001], ["Pr", 0.8581, 0.5071, 0.9074], ["O", 0.8061, 0.3966, 0.7216], ["Lu", 0.6908, 0.0068, 0.4427], ["O", 0.4289, 0.7039, 0.833], ["O", 0.3329, 0.2206, 0.4758], ["O", 0.7841, 0.5755, 0.3995], ["Pr", 0.3402, 0.4818, 0.6161], ["Lu", 0.3152, 0.6682, 0.3012], ["Pr", 0.0826, 0.8142, 0.6011], ["O", 0.4482, 0.8853, 0.2992], ["O", 0.0319, 0.2591, 0.5547], ["Lu", 0.3003, 0.7548, 0.6966], ["Lu", 0.5775, 0.6372, 0.8232], ["Pr", 0.6301, 0.127, 0.7062], ["O", 0.7068, 0.1899, 0.4822], ["O", 0.8712, 0.3613, 0.367], ["Lu", 0.6338, 0.6288, 0.3701], ["Pr", 0.0884, 0.1162, 0.5021], ["Pr", 0.4549, 0.0964, 0.4816], ["O", 0.0919, 0.1741, 0.4035], ["Pr", 0.795, 0.1585, 0.5674], ["Pr", 0.5571, 0.2621, 0.8397], ["O", 0.1291, 0.3677, 0.6656], ["O", 0.5042, 0.6604, 0.3063], ["O", 0.4438, 0.4876, 0.4134], ["O", 0.5623, 0.2566, 0.6502], ["O", 0.6418, 0.669, 0.4816], ["O", 0.127, 0.0579, 0.5914], ["Pr", 0.7153, 0.4775, 0.6023], ["Pr", 0.0111, 0.9306, 0.3702], ["Lu", 0.8986, 0.3667, 0.7945], ["O", 0.3515, 0.8734, 0.7682], ["Lu", 0.9759, 0.4389, 0.6664], ["O", 0.6424, 0.3082, 0.9228], ["Lu", 0.4659, 0.0535, 0.3489], ["O", 0.2419, 0.6094, 0.3843], ["O", 0.9507, 0.6384, 0.6606], ["Pr", 0.2074, 0.0063, 0.7469], ["O", 0.5727, 0.9015, 0.5155], ["Lu", 0.8811, 0.0354, 0.7769], ["Lu", 0.6482, 0.885, 0.3168], ["Lu", 0.7574, 0.3738, 0.4358], ["O", 0.448, 0.932, 0.4215], ["O", 0.2405, 0.9316, 0.6687], ["O", 0.4497, 0.3649, 0.5806], ["O", 0.6396, 0.5043, 0.3029], ["O", 0.7435, 0.9152, 0.8509], ["O", 0.7783, 0.4825, 0.82], ["Pr", 0.3403, 0.2595, 0.3801], ["Lu", 0.9213, 0.8022, 0.8422], ["O", 0.8446, 0.0084, 0.4937], ["O", 0.6232, 0.8198, 0.3959], ["Pr", 0.4447, 0.4519, 0.2579], ["O", 0.0375, 0.7744, 0.7808], ["O", 0.7627, 0.7422, 0.7762], ["H", 0.0666, 0.4586, 0.252], ["H", 0.243, 0.5271, 0.2089], ["H", 0.3369, 0.128, 0.2711], ["H", 0.7668, 0.1947, 0.3554], ["H", 0.0884, 0.1, 0.8543], ["H", 0.7572, 0.9467, 0.8872], ["H", 0.4378, 0.0133, 0.9068], ["H", 0.705, 0.6816, 0.9224]]}, "definitions": "The barrier for holes is the channel's valence edge less the insulator's, and that for electrons is the insulator's conduction edge less the channel's. By our own rule, the glass's valence edge passes over one filled level for every 20 anions, which in oxides usually puts it 0.2 to 0.7 eV under the highest, and with nitrogen can put it further. Its conduction edge passes over up to as many empty levels that are spread over fewer than ten atoms.", "run_times": ["r²SCAN and HSE06 on the channel in our DFT code, 2 runs (3 to 12 atoms): 22 to 28 s each on 16 vCPUs (AMD EPYC, Intel Xeon).", "melt, quench and vibrations of the glass with PET-MAD, 6 runs (95 atoms): 1,451 to 1,990 s each on 4 vCPUs (AMD EPYC).", "r²SCAN relaxation of the glass in our DFT code, 6 runs (95 atoms): 149 to 1,392 s each on 16 vCPUs (AMD EPYC, Intel Xeon).", "levels of the glass in our DFT code, once with HSE06 and twice with dielectric-dependent PBE0, 6 runs (95 atoms): 384 to 648 s each on 16 vCPUs (AMD EPYC).", "melt and quench of the film with PET-MAD, 16 runs (117 atoms): 1,520 to 2,003 s each on 4 vCPUs (AMD EPYC).", "relaxation of the sheet on the film with PET-MAD and D3, 16 runs (153 atoms): 268 to 1,030 s each on 4 vCPUs (AMD EPYC, Intel Xeon).", "r²SCAN+rVV10 relaxation of the stack in our DFT code, 15 runs (153 atoms): 112 to 202 s each on 16 vCPUs (AMD EPYC).", "r²SCAN+rVV10 relaxation of the stack in our DFT code, with no result as it stopped with an error, 2 runs: 18 s each on 16 vCPUs (AMD EPYC)."]}